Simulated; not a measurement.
{"formula": "PdAg2", "space_group": "C2/m", "property": "optical response and colour of a metal", "method": {"name": "r²SCAN", "program": "dft", "known_error": "In our tests on 21 metals, its reflectance near 633 nm missed the measured one by 4 percentage points in the median, but by 19 to 28 in copper, TiN and AuAl₂, and in an earlier test by 38 in VN."}, "notes": ["The spectrum is that of independent particles, without local fields or spin–orbit coupling. The free electrons' damping isn't calculated, but taken as 0.1 eV. The transitions between bands are smeared by 0.1 eV, and their lifetimes, which would smooth peaks and dips, are left out.", "A reflectance is a flat surface's at normal incidence, and the colour is that of its mirror reflection in daylight. They and ε are means over polarisations. The film is free-standing and has that mean ε, and the sunlight is AM1.5G. The sphere is far smaller than the wavelength, and a value for a range is a mean over photon energy.", "r²SCAN puts the filled d bands of Ag too high, so any transitions from them begin too low, in a true metal by some tenths of an eV.", "The lowest plasmon is taken as the first energy at which ε₁ rises through zero with an ε₂ under 2, or under 5 if that zero is sharp."], "values": {"unscreened_plasma_energy_of_free_electrons_eV": 6.75, "least_unscreened_plasma_energy_over_polarisations_eV": 6.56, "polarisation_of_plasmon_and_onset": "none, as they are those of the mean ε", "lowest_plasmon_eV": null, "interband_onset_eV": null, "reflectance_percent": {"450 nm": 55, "550 nm": 60, "633 nm": 61, "650 nm": 61}, "permittivity_at_633_nm": {"ε1": -7.1, "ε2": 15}, "interband_ε2": {"0.5 eV": 26, "0.75 eV": 15, "1 eV": 13, "1.25 eV": 14, "1.5 eV": 15, "2 eV": 14, "3 eV": 8.2, "5 eV": 4.0}, "plasmonic_quality_−ε1/ε2_at_633_nm": 0.49, "colour_CIELAB": {"L*": 82, "a*": 0, "b*": 5, "C*": 5}, "sunlight_absorbed_by_an_opaque_piece_percent": 32, "daylight_through_a_10_nm_film_percent": 31, "width_of_hyperbolic_range_eV": 0.0, "absorption_of_a_small_sphere_in_water_um2_per_um3": {"400 to 700 nm": 24, "700 to 1350 nm": 5.8}, "mean_interband_ε2_from_800_to_2500_nm": 15}, "structure": {"cell": {"a": 12.428, "b": 2.844, "c": 5.71, "beta": 103.27}, "sites": [["Pd", "4i", 0.1686, 0, 0.0824], ["Ag", "4i", 0.1677, 0, 0.5874], ["Ag", "4i", 0.4984, 0, 0.7541]], "relaxed_in": "r²SCAN", "starting_structure": "a calculated one from the Alexandria database"}, "ground_state": {"method": "r²SCAN", "program": "dft", "energy_above_hull_meV_per_atom": 7, "magnetic_order": "none"}, "notes_on_the_results": {"notes": ["The free electrons' plasma energy is 6.75 eV (7.0 along b, 6.7 along c and 6.6 perpendicular to the bc plane). The mean ε₁ first rises through zero at 6.70 eV, but with an ε₂ of 2.7 that is too damped to count as a plasmon. With such a loss a zero counts only if its width is under a fifth of its energy, and this one's width is more than that energy. The mean ε has no plasmon up to 24 eV.", "The mean ε₂ of the transitions between bands is already over 1 at 0.3 eV, the lowest energy that is looked at, so no onset is given.", "At 633 nm, depending on the polarisation, the reflectance runs from 56 to 64%, a contrast of 8 points.", "The absorption of a small sphere of it in water has no strong, clear peak between 0.5 and 5 eV, but rises to 104 μm² per μm³ by 5 eV. The sphere's plasmon needs ε₁ near −3.5 and a small ε₂.", "From 6.63 eV to 6.80 eV, ε₁ is negative for one polarisation and positive for another. But to count as hyperbolic it has to be larger in size than ε₂ in both, and no such range is 0.05 eV wide. Within that stretch it comes nearest at 6.70 eV, where ε is −0.04 + 2.7i at 27° from a and 0.04 + 2.5i at 40° from c."]}, "run_times": {"this_property": ["r²SCAN single point with independent-particle optics (6 atoms, 648 k-points, 40 empty bands): 44 min on 4 vCPUs (AMD EPYC)."]}}